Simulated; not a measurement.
{"formula": "Nb5P3", "space_group": "Pnma", "property": "Bader charges", "method": {"name": "r²SCAN, with Bader's analysis of the density", "program": "our DFT code", "known_error": "In our tests on over 100 crystals, our DFT code's and VASP's mean charges of an element differed by 0.01 e in the median, and by about 0.3 e at most, in perchlorates, where our DFT code's match a calculation with all the electrons."}, "notes": ["Sites are numbered by element in the order of the structure's list, and are given only where an element's atoms differ by 0.05 e or more.", "A Bader charge is not an oxidation state: in a salt it's usually smaller, and in an alloy it also counts how the atoms share the space.", "Our own script averages the atoms' charges, and gives any maximum of the density on a bond between two like atoms of a non-metal or metalloid to those atoms.", "Electrons between the atoms, as in an electride, count as an atom's unless the density has a maximum there."], "values": {"mean_charges_e": {"Nb": 0.93, "P": -1.54}, "charges_of_unlike_sites_e": {"Nb1": 0.95, "Nb2": 0.99, "Nb3": 0.72, "Nb4": 1.01, "Nb5": 0.7, "Nb6": 1.03, "Nb7": 0.99, "Nb8": 0.96, "Nb9": 0.93, "Nb10": 0.98, "P1": -1.67, "P2": -1.53, "P3": -1.46, "P4": -1.54, "P5": -1.62, "P6": -1.43}, "mean_basin_volumes_Å3": {"Nb": 14.5, "P": 17.8}}, "structure": {"cell": {"a": 25.463, "b": 3.443, "c": 11.512}, "sites": [["Nb", "4c", 0.0006, 0.25, 0.108], ["Nb", "4c", 0.0356, 0.25, 0.415], ["Nb", "4c", 0.0455, 0.25, 0.6942], ["Nb", "4c", 0.1517, 0.25, 0.5563], ["Nb", "4c", 0.177, 0.25, 0.9592], ["Nb", "4c", 0.2404, 0.25, 0.3444], ["Nb", "4c", 0.2739, 0.25, 0.6197], ["Nb", "4c", 0.3623, 0.25, 0.8429], ["Nb", "4c", 0.3758, 0.25, 0.2887], ["Nb", "4c", 0.3987, 0.25, 0.568], ["P", "4c", 0.0728, 0.25, 0.919], ["P", "4c", 0.1586, 0.25, 0.1875], ["P", "4c", 0.1969, 0.25, 0.7456], ["P", "4c", 0.2802, 0.25, -0.0005], ["P", "4c", 0.4232, 0.25, 0.0518], ["P", "4c", 0.451, 0.25, 0.7493]], "relaxed_in": "r²SCAN", "starting_structure": "a calculated one from the Materials Project"}, "ground_state": {"method": "r²SCAN", "program": "our DFT code", "energy_above_hull_meV_per_atom": 0, "magnetic_order": "none"}, "run_times": {"this_property": ["Our DFT code, r²SCAN single point with Bader charges (64 atoms, 84 k-points): 2.4 min on 16 vCPUs (AMD EPYC)."]}}